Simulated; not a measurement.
{"formula": "Hf8C3P2N3", "space_group": "P-3m1", "property": "plasma frequency and Fermi velocity", "method": {"name": "r²SCAN", "program": "The DFT code and BoltzTraP2 26.3.1", "known_error": "In our tests on 28 metals, its plasma frequencies missed the measured ones by 13% in the median and were mostly too high, most of all in the magnets Fe and FeSn, at 1.7 and 2.6 times the measured."}, "notes": ["BoltzTraP2 interpolated the bands from 2114 irreducible k-points. The sums over the Fermi surface are at 300 K, without spin–orbit coupling. The plasma frequency is Drude's, unscreened. All electrons are taken to have one mean free path λ, which isn't calculated. Correlations that make electrons heavier are left out."], "values": {"plasma_frequency_eV": 3.06, "rms_fermi_velocity_1e5_m_per_s": 5.17, "resistivity_times_mean_free_path_1e-16_ohm_m2": 28.4, "lowest_plasma_frequency_eV": 1.13, "highest_plasma_frequency_eV": 3.66, "resistivity_times_mean_free_path_along_best_axis_1e-16_ohm_m2": 20.1, "resistivity_times_mean_free_path_along_worst_axis_1e-16_ohm_m2": 168}, "structure": {"cell": {"a": 3.321, "c": 22.448}, "sites": [["Hf", "2c", 0, 0, 0.1731], ["Hf", "2c", 0, 0, 0.3315], ["Hf", "2d", "1/3", "2/3", 0.0575], ["Hf", "2d", "1/3", "2/3", 0.4414], ["C", "1a", 0, 0, 0], ["C", "2d", "1/3", "2/3", 0.8795], ["P", "2d", "1/3", "2/3", 0.254], ["N", "1b", 0, 0, 0.5], ["N", "2d", "1/3", "2/3", 0.6121]], "relaxed_in": "r²SCAN", "starting_structure": "a calculated one from the Open Quantum Materials Database"}, "ground_state": {"method": "r²SCAN", "program": "dft", "energy_above_hull_meV_per_atom": 105, "magnetic_order": "none"}, "notes_on_the_results": {"notes": ["The plasma frequency is 3.66 eV in the ab plane and 1.13 along c, with a root mean square of 3.06. On their own k-mesh, these sums have 0.18 states per eV and atom at the Fermi level.", "The resistivity times λ is 20.1 × 10⁻¹⁶ Ω m² in the ab plane and 168 along c, with a harmonic mean of 28.4."]}, "run_times": {"this_property": ["r²SCAN single point with band energies, 10 runs (16 atoms, 288 k-points): from 10 s (bands at 48 k-points) to 84 s (bands at 1,057 k-points) on 16 vCPUs, summing to 8.7 min.", "BoltzTraP2, band interpolation and Boltzmann transport, 5 runs (16 atoms, 8 bands): from 3 s (48 irreducible k-points) to 28 s (2,114 irreducible k-points) on 4 vCPUs (AMD EPYC), summing to 47 s.", "Together these used 2.4 vCPU-hours."]}}